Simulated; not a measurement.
{"material": "amorphous SiO₂/largely crystalline HfO₂ with an oxide layer of 75% V and 25% Lu", "family": "dipole layers between amorphous silica and largely crystalline hafnia", "design": {"dopant": "Lu", "codopant": "V", "share": 75}, "added_cations_1e14_per_cm2": {"Lu": 1.81, "V": 5.44}, "method": "Learned potentials made this structure. NEP89 quenched the two films, and PET-MAD relaxed them, and then, with every mass set to 25 u, melted the middle of the stack at 5000 K, held it at 3200 K for 4.5 ps, cooled it to 1400 K in 9 ps and then to 100 K, and relaxed it. r²SCAN at 500 eV (PAW, Γ point, dipole correction) then relaxed it for up to 12 steps, towards 0.12 eV/Å. Atoms tagged 0 stayed where the potentials put them, and those tagged 2 moved as one body. The undoped stacks' and crystalline oxides' values were calculated beforehand in the DFT code, with the same PAW files. A threshold shift is the vacuum step of a blank, which is the same stack with a layer of HfO₂, less this stack's.", "check_against_measurements": "This method missed its check: for six elements, differences between mean shifts were 0.32 V off, where 0.25 was allowed and predicting no change gives 0.44. That supports a large change's direction, and not its size. The other quantities are unchecked. No measured shift was compared for Lu. No measured shift was compared for V.", "limits": "There is no silicon channel, gate metal or fixed charge, and the layer was put at the interface by hand. The potentials have no explicit long-range electrostatics. PET-MAD's energies favour large dipoles more than r²SCAN's do, so it probably exaggerates differences between layers. The slab's free faces can set its gap. The melt's height is fixed by an assumed volume for each oxide, which the added thickness mostly repeats.", "note": "This is one small glass. Its step scatters from glass to glass by 0.6 to 1.2 V, depending on the layer, so only the mean of many is a prediction. A state's shares are as the DFT code divides it among the atoms, and another division would give other shares.", "zero_of_the_shifts": "The blank only adds HfO₂ to HfO₂, which should shift nothing, yet its vacuum step lies 0.26 ± 0.05 V from that of the stack with no layer, for an unknown cause. So the zero of these shifts is unsure by about that much, and those from the blank were mostly more negative than the measured ones. This layer's mean shift is negative from the blank and positive from the stack with no layer, so the calculation doesn't show which way it moves a threshold.", "threshold_shift_of_all_cells_V": {"mean": -0.112, "standard_error": 0.066, "cells": 127, "mean_from_the_stack_with_no_layer": 0.15}, "r2SCAN": {"vacuum_step_hafnia_less_silica_eV": -0.963, "slab_gap_eV": 2.07, "highest_filled_state_shares": {"Si": 0.0, "O": 0.95, "Hf": 0.04, "V": 0.0, "Lu": 0.0}, "lowest_empty_state_shares": {"Si": 0.03, "O": 0.25, "Hf": 0.0, "V": 0.72, "Lu": 0.0}, "threshold_shift_V": 0.001, "largest_force_left_eV_per_angstrom": 0.089, "dopants": {"Lu": {"effective_coordination_number": 4.43, "oxygen_bond_angstrom": 2.168, "share_of_its_oxygens_on_Si": 0.33, "share_of_its_oxygens_on_Hf": 0.56}, "V": {"effective_coordination_number": 3.98, "oxygen_bond_angstrom": 1.725, "share_of_its_oxygens_on_Si": 0.2, "share_of_its_oxygens_on_Hf": 0.72}}, "Si_O_Si_bridges": 42, "oxygens_on_one_Si": 12, "O_O_bonds": 0}, "structure_from_the_learned_potentials": {"cell_angstrom": [10.5, 10.5, 30.0], "elements": "Si O Si O O Si Si O Si O O O O Si O Si O O O O Si O Si O O Si Si Si O O O O Si O O Si O O O Si O O O Si O Si O O O O O O O Si Si O O O O O O O Si Si Si O Si O O Si O O Hf Hf Hf Hf Hf O O O Hf Hf O Hf Hf O O O O O O Hf O O O O O O Hf Hf O Hf O O O O O O Hf O O O Hf O Hf O Hf Hf O O O O O Hf O Hf O O O O O Hf Hf O Hf Hf O O O O O O O O V O O O Lu Lu O V O O O O V O V O O O O O O V O V O O", "tags": "11110010100100000000010111100001010100101010001010110011000111111111001122212222211122112112121211111212111212122212112122121212122112212111212211111111111111111111111111", "positions_angstrom": [[7.648, 4.989, 9.074], [5.403, 3.104, 18.202], [3.407, 1.281, 11.242], [1.271, 1.018, 13.873], [0.617, 8.298, 5.852], [5.634, 7.336, 8.533], [6.576, 5.968, 13.614], [6.863, 6.361, 8.982], [0.821, 1.607, 12.461], [8.092, 10.269, 7.928], [0.619, 5.64, 5.988], [4.972, 8.104, 9.796], [3.835, 1.949, 5.362], [0.667, 4.243, 6.818], [4.625, 6.351, 7.707], [8.202, 0.136, 6.334], [4.425, 3.103, 7.603], [7.179, 9.641, 5.522], [0.771, 4.534, 8.416], [8.822, 2.155, 8.562], [4.677, 1.736, 8.442], [6.217, 5.934, 15.15], [8.435, 2.931, 7.196], [2.428, 8.939, 9.584], [4.436, 3.218, 15.539], [4.025, 7.044, 12.919], [5.065, 9.978, 17.776], [1.352, 7.004, 6.448], [7.817, 1.752, 6.211], [5.42, 7.312, 5.36], [9.778, 3.491, 6.496], [0.019, 7.599, 9.848], [3.579, 0.453, 6.005], [7.103, 4.177, 10.374], [2.006, 3.444, 6.385], [3.713, 8.806, 10.55], [9.753, 10.49, 5.854], [1.272, 7.04, 8.081], [3.299, 7.728, 11.674], [5.799, 8.831, 5.927], [4.053, 10.246, 11.206], [2.869, 7.014, 5.899], [1.125, 3.258, 12.536], [7.788, 0.97, 8.977], [6.238, 1.427, 8.766], [0.658, 9.84, 6.35], [9.358, 3.826, 11.549], [2.009, 0.063, 5.795], [9.158, 5.482, 9.247], [0.725, 9.852, 7.959], [8.074, 0.414, 10.44], [7.362, 7.431, 13.345], [3.978, 0.544, 7.583], [3.627, 3.347, 6.208], [0.197, 4.554, 12.059], [1.755, 1.073, 11.245], [5.976, 8.555, 7.52], [4.214, 4.76, 5.609], [7.401, 4.099, 7.719], [2.743, 9.506, 15.051], [10.48, 5.482, 13.326], [3.88, 1.918, 9.829], [7.774, 3.775, 11.792], [0.226, 5.855, 9.392], [8.186, 0.875, 11.977], [5.223, 5.956, 12.665], [1.022, 8.514, 8.953], [4.637, 0.781, 16.915], [4.566, 9.791, 5.444], [4.319, 6.324, 6.104], [9.762, 1.11, 12.294], [0.864, 5.344, 10.814], [6.9, 4.412, 23.108], [9.488, 2.659, 24.206], [4.237, 9.661, 24.199], [9.595, 2.645, 20.711], [9.49, 9.658, 24.204], [8.341, 0.912, 24.632], [5.491, 6.16, 22.623], [2.77, 6.161, 22.819], [1.654, 4.412, 23.11], [7.885, 6.187, 20.364], [1.618, 7.616, 21.011], [5.72, 2.805, 20.369], [9.487, 6.157, 24.206], [5.531, 4.414, 24.583], [9.432, 7.532, 20.746], [9.389, 4.754, 20.701], [0.281, 7.914, 24.572], [4.281, 7.951, 20.664], [0.623, 7.508, 18.69], [1.654, 7.912, 23.103], [0.675, 8.184, 13.633], [8.34, 4.412, 24.634], [1.29, 4.927, 18.681], [0.28, 4.407, 24.58], [6.785, 4.453, 20.996], [9.388, 9.647, 18.51], [0.926, 4.048, 16.958], [10.007, 9.536, 20.423], [1.363, 10.117, 20.137], [6.903, 7.906, 23.104], [8.772, 6.222, 18.537], [2.767, 2.664, 22.823], [4.852, 8.636, 16.864], [4.16, 4.739, 20.18], [0.722, 2.39, 19.737], [0.242, 2.654, 22.624], [2.439, 3.394, 19.731], [8.021, 6.158, 22.812], [6.942, 8.013, 20.958], [5.488, 2.67, 22.623], [6.904, 0.912, 23.105], [2.767, 9.662, 22.811], [5.776, 9.544, 20.519], [5.53, 0.913, 24.571], [8.275, 9.942, 16.942], [2.515, 8.67, 19.544], [8.341, 7.904, 24.632], [7.58, 4.175, 16.905], [8.016, 2.663, 22.818], [3.09, 7.915, 24.63], [6.403, 0.939, 20.923], [4.238, 2.663, 24.209], [2.685, 6.918, 15.982], [1.651, 0.911, 23.105], [1.725, 4.335, 15.195], [3.09, 0.91, 24.63], [0.376, 8.178, 16.165], [0.239, 9.663, 22.619], [5.531, 7.912, 24.575], [0.718, 9.783, 14.711], [1.063, 6.49, 14.636], [3.09, 4.415, 24.64], [4.239, 6.162, 24.208], [0.438, 6.076, 20.333], [5.49, 9.657, 22.616], [2.689, 2.958, 17.598], [8.379, 7.853, 16.711], [6.101, 6.361, 19.023], [0.246, 6.157, 22.626], [2.326, 9.201, 17.582], [0.281, 0.906, 24.578], [8.013, 9.659, 22.822], [4.519, 6.377, 19.79], [2.893, 6.071, 13.573], [7.378, 2.259, 12.198], [7.378, 10.198, 12.79], [7.028, 6.216, 17.051], [3.216, 3.792, 13.786], [1.614, 4.562, 21.106], [4.328, 2.523, 17.045], [9.545, 10.377, 15.535], [6.544, 9.822, 18.428], [10.412, 5.788, 16.396], [3.876, 2.143, 20.235], [8.218, 2.791, 17.556], [9.199, 0.74, 20.968], [6.57, 8.933, 13.729], [6.819, 9.369, 15.276], [3.421, 6.77, 18.642], [7.549, 1.393, 16.877], [7.99, 2.707, 19.298], [9.896, 2.811, 17.113], [7.428, 4.748, 13.021], [3.155, 8.483, 16.314], [4.886, 8.321, 13.612], [10.018, 7.27, 17.348], [4.216, 9.95, 19.184], [3.778, 2.245, 12.47]]}, "structure_after_r2SCAN": {"cell_angstrom": [10.5, 10.5, 30.0], "elements": "Si O Si O O Si Si O Si O O O O Si O Si O O O O Si O Si O O Si Si Si O O O O Si O O Si O O O Si O O O Si O Si O O O O O O O Si Si O O O O O O O Si Si Si O Si O O Si O O Hf Hf Hf Hf Hf O O O Hf Hf O Hf Hf O O O O O O Hf O O O O O O Hf Hf O Hf O O O O O O Hf O O O Hf O Hf O Hf Hf O O O O O Hf O Hf O O O O O Hf Hf O Hf Hf O O O O O O O O V O O O Lu Lu O V O O O O V O V O O O O O O V O V O O", "tags": "11110010100100000000010111100001010100101010001010110011000111111111001122212222211122112112121211111212111212122212112122121212122112212111212211111111111111111111111111", "positions_angstrom": [[7.648, 4.984, 9.084], [5.582, 2.895, 18.278], [3.44, 1.201, 11.241], [1.3, 0.822, 13.84], [0.617, 8.298, 5.852], [5.634, 7.336, 8.533], [6.698, 5.909, 13.646], [6.863, 6.361, 8.982], [0.86, 1.483, 12.453], [8.092, 10.269, 7.928], [0.619, 5.64, 5.988], [4.969, 8.074, 9.799], [3.835, 1.949, 5.362], [0.667, 4.243, 6.818], [4.625, 6.351, 7.707], [8.202, 0.136, 6.334], [4.425, 3.103, 7.603], [7.179, 9.641, 5.522], [0.771, 4.534, 8.416], [8.822, 2.155, 8.562], [4.677, 1.736, 8.442], [6.374, 5.813, 15.188], [8.435, 2.931, 7.196], [2.418, 8.883, 9.638], [4.613, 3.007, 15.607], [4.124, 6.956, 12.963], [5.232, 9.749, 17.884], [1.352, 7.004, 6.448], [7.817, 1.752, 6.211], [5.42, 7.312, 5.36], [9.778, 3.491, 6.496], [0.029, 7.564, 9.865], [3.579, 0.453, 6.005], [7.135, 4.159, 10.395], [2.006, 3.444, 6.385], [3.718, 8.738, 10.585], [9.753, 10.49, 5.854], [1.272, 7.04, 8.081], [3.386, 7.647, 11.727], [5.799, 8.831, 5.927], [4.089, 10.177, 11.218], [2.869, 7.014, 5.899], [1.178, 3.126, 12.529], [7.788, 0.97, 8.977], [6.238, 1.427, 8.766], [0.658, 9.84, 6.35], [9.426, 3.756, 11.524], [2.009, 0.063, 5.795], [9.159, 5.467, 9.264], [0.725, 9.852, 7.959], [8.051, 0.399, 10.44], [7.448, 7.386, 13.38], [3.978, 0.544, 7.583], [3.627, 3.347, 6.208], [0.274, 4.442, 12.073], [1.799, 0.976, 11.23], [5.976, 8.555, 7.52], [4.214, 4.76, 5.609], [7.401, 4.099, 7.719], [2.854, 9.407, 15.183], [10.602, 5.319, 13.389], [3.9, 1.883, 9.844], [7.849, 3.732, 11.788], [0.227, 5.821, 9.43], [8.21, 0.827, 11.984], [5.344, 5.896, 12.7], [1.02, 8.492, 8.964], [4.813, 0.564, 17.034], [4.566, 9.791, 5.444], [4.319, 6.324, 6.104], [9.795, 1.023, 12.266], [0.893, 5.294, 10.836], [7.119, 4.132, 23.21], [9.707, 2.379, 24.308], [4.456, 9.381, 24.301], [9.792, 2.38, 20.828], [9.709, 9.379, 24.306], [8.56, 0.632, 24.734], [5.71, 5.88, 22.725], [2.989, 5.881, 22.921], [1.873, 4.132, 23.212], [8.088, 5.911, 20.449], [1.856, 7.314, 21.101], [5.914, 2.524, 20.482], [9.706, 5.878, 24.308], [5.75, 4.135, 24.684], [9.644, 7.24, 20.831], [9.6, 4.49, 20.787], [0.5, 7.634, 24.674], [4.497, 7.673, 20.755], [0.811, 7.223, 18.759], [1.873, 7.632, 23.204], [0.843, 7.988, 13.698], [8.559, 4.132, 24.736], [1.471, 4.644, 18.763], [0.5, 4.127, 24.682], [6.999, 4.173, 21.091], [9.55, 9.403, 18.652], [1.125, 3.801, 17.023], [10.171, 9.272, 20.565], [1.529, 9.816, 20.254], [7.122, 7.627, 23.206], [8.958, 5.979, 18.602], [2.986, 2.384, 22.924], [4.988, 8.435, 16.944], [4.366, 4.475, 20.276], [0.927, 2.091, 19.874], [0.462, 2.374, 22.726], [2.618, 3.112, 19.819], [8.24, 5.878, 22.914], [7.161, 7.754, 21.048], [5.707, 2.39, 22.725], [7.123, 0.632, 23.206], [2.986, 9.382, 22.913], [5.975, 9.266, 20.619], [5.749, 0.633, 24.673], [8.468, 9.686, 17.068], [2.711, 8.408, 19.645], [8.56, 7.625, 24.734], [7.743, 3.921, 16.958], [8.235, 2.384, 22.92], [3.31, 7.636, 24.731], [6.601, 0.663, 21.012], [4.457, 2.383, 24.311], [2.848, 6.736, 16.03], [1.87, 0.632, 23.207], [1.905, 4.13, 15.248], [3.309, 0.63, 24.732], [0.528, 7.933, 16.239], [0.458, 9.383, 22.72], [5.75, 7.632, 24.677], [0.858, 9.597, 14.753], [1.2, 6.298, 14.708], [3.309, 4.135, 24.741], [4.458, 5.882, 24.31], [0.658, 5.798, 20.431], [5.709, 9.378, 22.718], [2.878, 2.696, 17.674], [8.543, 7.623, 16.787], [6.295, 6.087, 19.099], [0.465, 5.877, 22.727], [2.47, 8.945, 17.699], [0.5, 0.627, 24.68], [8.232, 9.379, 22.924], [4.714, 6.106, 19.878], [3.021, 5.941, 13.611], [7.431, 2.228, 12.226], [7.439, 10.154, 12.839], [7.213, 5.96, 17.111], [3.396, 3.661, 13.851], [1.835, 4.286, 21.201], [4.521, 2.306, 17.12], [9.728, 10.155, 15.666], [6.719, 9.571, 18.504], [10.587, 5.528, 16.478], [4.078, 1.88, 20.325], [8.409, 2.546, 17.626], [9.385, 0.484, 21.107], [6.651, 8.873, 13.785], [6.959, 9.24, 15.331], [3.608, 6.505, 18.732], [7.742, 1.147, 16.968], [8.222, 2.457, 19.371], [10.097, 2.574, 17.214], [7.563, 4.714, 13.026], [3.29, 8.306, 16.386], [4.97, 8.221, 13.696], [10.201, 7.001, 17.434], [4.398, 9.694, 19.296], [3.839, 2.121, 12.492]]}, "run_times": ["melt and quench of 2 cells with the learned potential PET-MAD, 64 runs (170 atoms): 2,165 to 5,495 s each on 4 vCPUs (AMD EPYC, Intel Xeon).", "r²SCAN relaxation, 128 runs (170 atoms): 115 to 897 s each on 16 vCPUs (AMD EPYC, Intel Xeon).", "HSE06 single point, 4 runs (170 atoms): 672 to 1,406 s each on 16 vCPUs (AMD EPYC, Intel Xeon)."]}